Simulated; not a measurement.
{"formula": "C12H14CdCl4N2", "space_group": "P2_1/c", "property": "band gap", "method": {"name": "HSE06, without phonons or spin–orbit coupling, but for the values that name the coupling", "program": "dft"}, "notes": ["Coordinates of k are in the reciprocal axes of the conventional cell."], "structure": {"cell": {"a": 14.741, "b": 7.178, "c": 7.238, "beta": 98.87}, "sites": [["N", "4e", 0.1739, 0.0249, 0.6067], ["H", "4e", 0.1302, 0.5639, 0.0223], ["H", "4e", 0.1533, 0.1611, 0.5726], ["H", "4e", 0.1651, 0.4915, 0.246], ["H", "4e", 0.2426, 0.6938, 0.8627], ["H", "4e", 0.315, 0.2047, 0.8007], ["H", "4e", 0.4012, 0.7035, 0.8057], ["H", "4e", 0.4743, 0.1978, 0.7472], ["Cd", "2a", 0, 0, 0], ["C", "4e", 0.2698, 0.0061, 0.5837], ["C", "4e", 0.2942, 0.61, 0.947], ["C", "4e", 0.3349, 0.1149, 0.6933], ["C", "4e", 0.3847, 0.6133, 0.9157], ["C", "4e", 0.4251, 0.1103, 0.661], ["C", "4e", 0.452, 0.501, 0.0193], ["Cl", "4e", 0.0245, 0.6923, 0.8159], ["Cl", "4e", 0.1749, 0.0457, 0.039]], "relaxed_in": "r²SCAN+rVV10", "starting_structure": "a measured one from the Crystallography Open Database"}, "values": {"band_gap_eV": 4.33, "gap_type": "direct", "valence_top_at": "zone-boundary point k = (0.5, 0.5, −0.5)", "conduction_bottom_at": "zone-boundary point k = (0.5, 0.5, −0.5)", "least_direct_gap_eV": 4.33, "band_gap_with_spin_orbit_eV": 4.32}, "ground_state": {"method": "r²SCAN+rVV10", "program": "dft", "energy_above_hull_meV_per_atom": 135, "band_gap_eV": 3.62, "magnetic_order": "none"}, "notes_on_the_results": {"notes": ["The gap with spin–orbit coupling is HSE06's, less the 0.01 eV that the coupling takes from the gap in r²SCAN on this structure."], "on_the_method": {"known_error": "In our tests on ten ionic halides to which it gave 4 to 6 eV, HSE06 was 1.1 to 2.6 eV narrower than the measured band gap."}}, "run_times": {"this_property": ["HSE06 single point with band energies (66 atoms, 8 k-points, bands at 4 k-points): 32 s on 32 vCPUs (AMD EPYC).", "r²SCAN single point, 2 runs (66 atoms): 10 s (18 k-points) and 17 s (48 k-points) on 16 vCPUs (AMD EPYC).", "r²SCAN single point with band energies, 3 runs (66 atoms, 18 k-points): from 15 s (bands at 15 k-points) to 34 s (bands at 61 k-points) on 16 vCPUs (AMD EPYC), summing to 66 s.", "r²SCAN+SOC single point with band energies (66 atoms, 18 k-points, with a search for the band edges over many further k-points): 34 s on 16 vCPUs (AMD EPYC).", "Together these used 51 vCPU-minutes.", "Of these, the runs added for a study of the band edges with spin–orbit coupling (methods run: r²SCAN, r²SCAN+SOC) used 34 vCPU-minutes.", "A calculation may also rest on runs that weren't added for it."]}}